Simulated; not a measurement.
{"material": "amorphous Si₆₃B₃₀P₇ oxide", "family": "silicate glasses and oxynitrides", "design": {"base": "Si", "second": "B", "second_percent": 30, "third": "P", "third_percent": 7, "fourth": null, "fourth_percent": 0, "nitrogen": 0}, "nominal_atomic_percent": {"B": 10.4, "O": 65.34, "P": 2.43, "Si": 21.84}, "method": "One cell of this glass, which learned potentials quenched from the melt and DFT then relaxed. One cell's values scatter about the glass's. Springs kept the hot anions from pairing. So fast a quench leaves more disorder than a real glass has, and the composition may really crystallise or unmix. VASP then calculated the cells in r²SCAN+rVV10 at one k-point, without spin. A cell counts as relaxed if no force is over 0.15 eV/Å. A learned potential proposes how the ions follow a strain or a field, and directions in which it slides are pinned. That can leave one cell's modulus a fifth too high. The moduli are Voigt's averages, an upper bound. Neighbours are counted within 1.32 times the cation's usual distance to its three nearest anions, and their means are over the cations. The mean bond length averages each kind of bond's median. The formation energy is from the elements' crystals and molecules, whose runs had their own cutoff and k-meshes, with no correction. The electrons' responses are plain r²SCAN's. The spectrum is of independent electrons on a finer mesh, with the empty bands raised by HSE06's shift. Tauc's line is fitted where α is 30,000 to 200,000 per cm, and no gap is given where it ends well below the cells' lowest transitions. The index is at 633 nm, from ε∞ in a finite field, with that spectrum's dispersion.", "check_against_measurements": {"summary": "Against measurements on dense films and bulk glasses of oxides and oxynitrides, this method's mean error, and its root-mean-square error in a change, were: density 1% low and 5% (45 cases); Young's modulus 18% low and 21% (29 cases); index 1% high and 3% (34 cases); dielectric constant κ 3% low and 37% (76 cases); Tauc gap 13% low and 23% (31 cases, and 1 with no value). Over amorphous materials of all sorts, they were 1% high and 2% for 50 bond lengths, and 1% high and 13% for 53 coordination numbers. No formation energy or thermal conductivity was compared.", "properties": {"density": {"bar": "met", "least_change_taken_as_resolved": "12%"}, "Young's modulus": {"bar": "missed, with an error in a change of 21% (23% among films), against a bar of 11% and 64% for predicting no change", "least_change_taken_as_resolved": "26%"}, "refractive index": {"bar": "missed, with an error in a change of 4.1% among films, against a bar of 3.5% and 19% for predicting no change", "least_change_taken_as_resolved": "7%"}, "dielectric constant κ": {"bar": "missed, with an error in a change of 37% (45% among films), against a bar of 15% and 90% for predicting no change", "least_change_taken_as_resolved": "57%"}, "Tauc gap": {"bar": "missed, with an error in a change of 23%, against a bar of 9% and 39% for predicting no change", "least_change_taken_as_resolved": "26%"}, "mean bond length": {"bar": "missed, with an error in a change of 2.7% among films, against a bar of 2% and 22% for predicting no change", "least_change_taken_as_resolved": "4%"}, "mean coordination number": {"bar": "missed, with an error in a change of 13% (15% among films), against a bar of 10% and 69% for predicting no change", "least_change_taken_as_resolved": "17%"}}}, "atoms_in_the_cell": {"B": 11, "O": 68, "P": 3, "Si": 22}, "density_g_per_cm3": 2.306, "youngs_modulus_gpa": 52.096, "mean_coordination": 3.694, "mean_bond_length_angstrom": 1.552, "formation_energy_ev_per_atom": -2.78, "static_dielectric_constant": 3.998, "refractive_index": 1.502, "tauc_gap_ev": 8.12, "bulk_modulus_gpa": 34.969, "shear_modulus_gpa": 20.81, "electronic_dielectric_constant": 2.231, "hse06_gap_between_levels_at_gamma_ev": 7.184, "failures": [], "structure_from_the_learned_potential": {"cubic_cell_side_angstrom": 11.161, "positions_angstrom": {"B": [[0.81, 6.858, 10.813], [6.308, 8.756, 9.174], [3.286, 5.035, 6.15], [0.33, 11.056, 6.138], [0.35, 0.773, 3.94], [8.521, 7.259, 5.094], [3.049, 1.143, 1.032], [9.966, 9.845, 11.085], [11.135, 10.351, 2.275], [10.481, 2.946, 8.42], [2.9, 7.718, 0.566]], "O": [[8.444, 1.958, 10.544], [6.336, 5.75, 7.522], [3.009, 2.51, 7.72], [11.158, 6.519, 0.719], [7.565, 0.154, 1.072], [2.805, 8.47, 4.336], [3.987, 0.101, 8.853], [6.295, 2.804, 4.845], [0.668, 9.52, 3.131], [9.815, 8.15, 7.869], [3.14, 0.206, 0.022], [3.077, 5.091, 7.503], [3.819, 2.631, 3.847], [4.212, 7.932, 0.257], [5.086, 5.896, 9.849], [10.589, 9.865, 1.126], [6.244, 0.908, 7.689], [8.098, 1.595, 6.169], [4.761, 7.242, 5.849], [3.599, 4.979, 1.29], [2.381, 5.54, 5.273], [5.894, 1.311, 10.263], [11.03, 0.486, 2.681], [7.353, 7.412, 5.771], [1.074, 4.223, 0.871], [8.86, 3.634, 4.6], [3.017, 2.469, 0.824], [5.799, 0.242, 3.036], [8.673, 6.209, 4.223], [6.443, 10.985, 5.516], [6.625, 2.293, 1.456], [2.774, 4.08, 9.969], [4.37, 6.781, 3.195], [9.584, 8.677, 10.521], [5.065, 3.687, 8.618], [6.032, 8.331, 7.905], [1.699, 0.964, 9.303], [10.813, 0.336, 5.025], [0.925, 6.916, 3.59], [0.54, 3.006, 7.848], [2.168, 9.635, 9.644], [8.891, 6.389, 9.477], [5.931, 6.218, 1.146], [1.265, 0.685, 6.747], [6.277, 10.08, 9.458], [0.149, 9.802, 6.571], [1.525, 1.445, 4.137], [10.104, 1.667, 8.841], [6.562, 7.935, 10.245], [2.381, 8.259, 1.7], [3.095, 0.591, 2.266], [9.676, 10.96, 10.314], [8.108, 1.386, 3.533], [0.592, 7.265, 6.245], [9.53, 8.167, 5.263], [2.164, 6.927, 10.91], [10.952, 5.068, 5.002], [9.706, 4.034, 8.573], [9.65, 4.491, 11.152], [4.405, 4.411, 5.655], [10.137, 4.754, 2.51], [8.229, 10.483, 7.265], [3.859, 0.159, 4.726], [5.478, 4.503, 3.142], [5.302, 9.105, 4.146], [10.9, 1.844, 0.124], [0.285, 7.08, 9.586], [7.331, 4.414, 9.671]], "P": [[7.335, 0.321, 6.704], [9.891, 1.336, 10.367], [2.693, 10.99, 9.739]], "Si": [[10.585, 8.375, 6.482], [5.454, 7.006, 10.963], [9.931, 7.609, 9.366], [8.902, 4.811, 9.758], [10.797, 4.963, 1.05], [4.978, 3.607, 4.382], [7.052, 0.987, 2.395], [4.306, 7.854, 4.399], [7.855, 2.412, 4.768], [1.692, 8.274, 3.146], [5.588, 0.296, 9.048], [0.929, 6.216, 5.066], [1.598, 1.761, 7.866], [7.109, 1.452, 0.133], [3.459, 3.866, 8.509], [4.827, 5.606, 2.176], [3.069, 1.219, 3.759], [5.313, 10.685, 4.389], [9.659, 4.932, 4.043], [2.611, 3.981, 0.434], [6.011, 4.959, 8.903], [6.122, 7.171, 6.77]]}}, "structure_relaxed_by_dft": {"cubic_cell_side_angstrom": 11.136, "positions_angstrom": {"B": [[0.827, 6.799, 10.783], [6.299, 8.741, 9.141], [3.318, 5.051, 6.12], [0.292, 11.065, 6.127], [0.332, 0.824, 3.947], [8.508, 7.205, 5.065], [3.036, 1.116, 1.036], [10.002, 9.823, 11.035], [11.13, 10.376, 2.265], [10.432, 2.956, 8.379], [2.905, 7.74, 0.555]], "O": [[8.354, 1.894, 10.422], [6.335, 5.734, 7.515], [2.992, 2.53, 7.67], [0.037, 6.454, 0.731], [7.544, 0.143, 1.067], [2.805, 8.466, 4.322], [3.903, 0.096, 8.861], [6.317, 2.79, 4.821], [0.684, 9.55, 3.136], [9.811, 8.099, 7.842], [3.017, 0.156, 0.041], [3.09, 5.109, 7.473], [3.83, 2.631, 3.85], [4.221, 7.954, 0.246], [5.06, 5.902, 9.825], [10.631, 9.893, 1.096], [6.18, 0.906, 7.696], [8.064, 1.572, 6.202], [4.746, 7.223, 5.838], [3.6, 4.958, 1.282], [2.426, 5.563, 5.228], [5.794, 1.299, 10.288], [10.997, 0.532, 2.684], [7.328, 7.352, 5.719], [1.087, 4.152, 0.864], [8.908, 3.578, 4.645], [3.064, 2.437, 0.793], [5.81, 0.264, 3.064], [8.683, 6.143, 4.209], [6.435, 10.925, 5.551], [6.647, 2.301, 1.469], [2.764, 4.075, 9.934], [4.355, 6.768, 3.175], [9.655, 8.633, 10.498], [5.052, 3.674, 8.602], [6.055, 8.323, 7.864], [1.669, 1.056, 9.301], [10.742, 0.428, 5.036], [0.929, 6.923, 3.561], [0.509, 3.031, 7.783], [1.99, 9.674, 9.568], [8.844, 6.378, 9.476], [5.929, 6.212, 1.136], [1.254, 0.677, 6.751], [6.191, 10.057, 9.454], [0.102, 9.8, 6.515], [1.535, 1.448, 4.15], [10.093, 1.666, 8.806], [6.575, 7.917, 10.209], [2.375, 8.286, 1.681], [3.104, 0.587, 2.28], [9.66, 10.912, 10.244], [8.133, 1.354, 3.547], [0.624, 7.272, 6.212], [9.507, 8.125, 5.241], [2.175, 6.946, 10.87], [10.981, 5.049, 4.994], [9.645, 4.029, 8.555], [9.624, 4.461, 11.135], [4.439, 4.415, 5.642], [10.147, 4.673, 2.517], [8.183, 10.468, 7.343], [3.866, 0.162, 4.746], [5.494, 4.496, 3.126], [5.305, 9.081, 4.126], [10.772, 1.84, 0.139], [0.282, 6.948, 9.548], [7.29, 4.402, 9.693]], "P": [[7.295, 0.311, 6.744], [9.822, 1.313, 10.31], [2.587, 10.993, 9.717]], "Si": [[10.566, 8.352, 6.452], [5.455, 7.012, 10.935], [9.93, 7.555, 9.336], [8.86, 4.8, 9.756], [10.79, 4.9, 1.054], [5.001, 3.602, 4.371], [7.069, 0.985, 2.404], [4.301, 7.835, 4.384], [7.874, 2.377, 4.786], [1.692, 8.29, 3.13], [5.503, 0.299, 9.053], [0.963, 6.218, 5.038], [1.576, 1.794, 7.828], [7.057, 1.438, 0.132], [3.45, 3.874, 8.475], [4.828, 5.591, 2.163], [3.079, 1.219, 3.773], [5.318, 10.657, 4.401], [9.68, 4.876, 4.049], [2.628, 3.946, 0.424], [5.991, 4.951, 8.897], [6.117, 7.147, 6.746]]}}, "run_times": ["melt and quench on the learned potential PET-MAD-S 1.6 (with VASP's single points, to correct its pressure), 6 runs (98 to 104 atoms): 5,725 to 6,508 s each on 4 vCPUs (AMD EPYC).", "r²SCAN+rVV10 relaxation in VASP, 6 runs (98 to 104 atoms): 301 to 1,233 s each on 16 vCPUs (AMD EPYC, Intel Xeon).", "r²SCAN response to a field in VASP, 4 runs (98 to 104 atoms): 859 to 1,578 s each on 16 vCPUs (AMD EPYC, Intel Xeon).", "r²SCAN response to a field in VASP (again, by damped steps, as the Born charges had missed their sum rule), 2 runs (98 to 104 atoms): 2,544 to 3,294 s each on 16 vCPUs (AMD EPYC).", "r²SCAN+rVV10 force constants in VASP, 4 runs (98 to 104 atoms): 427 to 766 s each on 16 vCPUs (AMD EPYC, Intel Xeon).", "r²SCAN+rVV10 elastic constants in VASP, 4 runs (98 to 104 atoms): 676 to 951 s each on 16 vCPUs (AMD EPYC, Intel Xeon).", "HSE06 levels in VASP, 4 runs (98 to 104 atoms): 122 to 181 s each on 16 vCPUs (AMD EPYC, Intel Xeon).", "r²SCAN optical spectrum in VASP, 4 runs (98 to 104 atoms): 456 to 613 s each on 16 vCPUs (AMD EPYC, Intel Xeon).", "r²SCAN+rVV10 elastic constants in VASP, with no result, 2 runs: 964 to 983 s each on 16 vCPUs (AMD EPYC, Intel Xeon)."]}